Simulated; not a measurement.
{"series": "Wet etching of Sn(OH)₃–NHSn(OH)₃, with 3 further water molecules", "what_changes": "the etchant", "about": "These values are gathered from the members' own records, and the series may have further members that aren't given here. A pair of members is compared in the methods that have both. The methods disagree on it if two put it in opposite orders, each by more than any stated margin, and it's otherwise too close to tell if one is within that margin. Signs are counted likewise. A percentage is null where the mean size is within the margin. Agreement between methods doesn't show that they're right.", "quantities": [{"quantity": "the free-energy barrier at 25 °C, in kJ/mol, as the largest rise from the separate reactants, their complex or an intermediate", "methods_and_checks": ["Each cluster is a free molecule, whose name gives the bond that breaks after a dash, or as atoms 1 and 2 of its SMILES, and one step's rate isn't a film's etch rate. The functionals' values are def2-TZVPD single points by PySCF 2.15.1, in SMD water unless another continuum is named, on B3LYP-D4's structures, which a learned potential proposed, and with B3LYP-D4's vibrations. Any CCSD(T) is Psi4 1.11's DLPNO, with MP2's correction to the basis limit and ωB97M-V's solvation. The separate reactants are the cluster alone, and the etchant with its waters, each at 1 mol/L but for water, which is pure. Every method's barrier is along the path whose top is the lowest found by ωB97M-V, though it may start from a minimum beside that path, and every method's highest free energy is on that same path, which needn't be the lowest by the other methods. These calculations missed their check against measurements. ωB97M-V's barriers are 13 kJ/mol (17%) off on average for molecules in water, and order 49 of 53 clearly different pairs rightly, but its differences are about as far off as the measured ones are large. Against films' etch rates it's 27 kJ/mol (30%) off for Si, Ge and their compounds, and 44 (54%) too low for metals' oxides. It orders only 24 of 35 clear pairs of films rightly, and wrongly makes nitride faster than silica in dilute HF, and Ge slower than Si in H₂O₂.", "A metal starts with at most four neighbours here, fewer than it has in many solids, and so may react far more easily than its film. Its levels include its uptake of water, which is taken to be fast, so they aren't like for like with a nonmetal's. It can take up only the case's own few waters, which it shares with any second metal, so it may still have too few.", {"for": ["OH⁻", "H₃O⁺ (hydrolysis)"], "about": "Water's own path also runs in such a bath, so a barrier above water's doesn't mean that this etchant slows the step."}, {"for": ["HF with H₃O⁺", "HCl"], "about": "The etchant's parts start together, and the cost of bringing them together from a dilute bath is left out."}], "members": [{"member": "water", "note": "Hydrolysis.", "ωB97M-V": 69.3, "PBE0-D3(BJ)": 62.1, "r²SCAN-D4": 71.4, "LC-ωPBE-D3(BJ)": 70.6, "ωB97M-V in C-PCM": 71.1}, {"member": "OH⁻", "note": "Hydrolysis.", "ωB97M-V": 63.1, "PBE0-D3(BJ)": 61.2, "r²SCAN-D4": 64.8, "LC-ωPBE-D3(BJ)": 65.4, "ωB97M-V in C-PCM": 59.9}, {"member": "H₃O⁺ (hydrolysis)", "note": "Hydrolysis. Its record lists a doubt.", "ωB97M-V": 66.9, "PBE0-D3(BJ)": 57.8, "r²SCAN-D4": 67.1, "LC-ωPBE-D3(BJ)": 66.7, "ωB97M-V in C-PCM": 69.6}, {"member": "HF", "note": "Binding first.", "ωB97M-V": 69.3, "PBE0-D3(BJ)": 67.9, "r²SCAN-D4": 71.2, "LC-ωPBE-D3(BJ)": 71.8, "ωB97M-V in C-PCM": 69.3}, {"member": "F⁻", "note": "Binding first.", "ωB97M-V": 65.4, "PBE0-D3(BJ)": 64.2, "r²SCAN-D4": 68.7, "LC-ωPBE-D3(BJ)": 67.7, "ωB97M-V in C-PCM": 62.2}, {"member": "HF₂⁻", "note": "Binding first.", "ωB97M-V": 71.2, "PBE0-D3(BJ)": 70.7, "r²SCAN-D4": 75.3, "LC-ωPBE-D3(BJ)": 75.6, "ωB97M-V in C-PCM": 73.2}, {"member": "HF with H₃O⁺", "note": "Binding first. Its zero leaves out the coming together of HF and H₃O⁺ from a dilute bath, whose free energy is +21 kJ/mol by ωB97M-V at 1 mol/L, from three waters round each.", "ωB97M-V": 80.5, "PBE0-D3(BJ)": 78.1, "r²SCAN-D4": 79.1, "LC-ωPBE-D3(BJ)": 83.8, "ωB97M-V in C-PCM": 82.3}, {"member": "H₃PO₄", "note": "Binding first. Its record lists a doubt.", "ωB97M-V": 70.8, "PBE0-D3(BJ)": 63.6, "r²SCAN-D4": 72.3, "LC-ωPBE-D3(BJ)": 71.3, "ωB97M-V in C-PCM": 69.2}, {"member": "HCl", "note": "Binding first. Its zero leaves out the coming together of Cl⁻ and H₃O⁺ from a dilute bath, whose free energy is +22 kJ/mol by ωB97M-V at 1 mol/L, from three waters round each.", "ωB97M-V": 71.0, "PBE0-D3(BJ)": 64.5, "r²SCAN-D4": 74.0, "LC-ωPBE-D3(BJ)": 72.9, "ωB97M-V in C-PCM": 72.1}, {"member": "H₂O₂, keeping its O–O bond", "note": "Binding first.", "ωB97M-V": 58.9, "PBE0-D3(BJ)": 64.2, "r²SCAN-D4": 58.6, "LC-ωPBE-D3(BJ)": 63.6, "ωB97M-V in C-PCM": 61.6}], "agreement": {"margin": 4.0, "all methods": {"on_each_member's_sign": {"agree": 10, "disagree": 0}, "on_each_pair's_order": {"agree": 12, "disagree": 2, "too_close_to_tell": 31}}, "PBE0-D3(BJ) against ωB97M-V": {"on_each_member's_sign": {"agree": 10, "disagree": 0}, "on_each_pair's_order": {"agree": 15, "disagree": 1, "too_close_to_tell": 29}, "mean_difference": -3.21, "mean_absolute_difference_as_percent_of_the_mean_size": 6.2, "mean_absolute_difference_in_changes_between_members_as_percent_of_their_mean_size": 76.4}, "r²SCAN-D4 against ωB97M-V": {"on_each_member's_sign": {"agree": 10, "disagree": 0}, "on_each_pair's_order": {"agree": 25, "disagree": 0, "too_close_to_tell": 20}, "mean_difference": 1.61, "mean_absolute_difference_as_percent_of_the_mean_size": 2.8, "mean_absolute_difference_in_changes_between_members_as_percent_of_their_mean_size": 31.2}, "LC-ωPBE-D3(BJ) against ωB97M-V": {"on_each_member's_sign": {"agree": 10, "disagree": 0}, "on_each_pair's_order": {"agree": 24, "disagree": 0, "too_close_to_tell": 21}, "mean_difference": 2.3, "mean_absolute_difference_as_percent_of_the_mean_size": 3.4, "mean_absolute_difference_in_changes_between_members_as_percent_of_their_mean_size": 28.6}, "ωB97M-V in C-PCM against ωB97M-V": {"on_each_member's_sign": {"agree": 10, "disagree": 0}, "on_each_pair's_order": {"agree": 23, "disagree": 0, "too_close_to_tell": 22}, "mean_difference": 0.41, "mean_absolute_difference_as_percent_of_the_mean_size": 2.9, "mean_absolute_difference_in_changes_between_members_as_percent_of_their_mean_size": 40.7}}}, {"quantity": "the path's highest free energy above the separate reactants at 25 °C, in kJ/mol", "methods_and_checks": ["Each cluster is a free molecule, whose name gives the bond that breaks after a dash, or as atoms 1 and 2 of its SMILES, and one step's rate isn't a film's etch rate. The functionals' values are def2-TZVPD single points by PySCF 2.15.1, in SMD water unless another continuum is named, on B3LYP-D4's structures, which a learned potential proposed, and with B3LYP-D4's vibrations. Any CCSD(T) is Psi4 1.11's DLPNO, with MP2's correction to the basis limit and ωB97M-V's solvation. The separate reactants are the cluster alone, and the etchant with its waters, each at 1 mol/L but for water, which is pure. Every method's barrier is along the path whose top is the lowest found by ωB97M-V, though it may start from a minimum beside that path, and every method's highest free energy is on that same path, which needn't be the lowest by the other methods. These calculations missed their check against measurements. ωB97M-V's barriers are 13 kJ/mol (17%) off on average for molecules in water, and order 49 of 53 clearly different pairs rightly, but its differences are about as far off as the measured ones are large. Against films' etch rates it's 27 kJ/mol (30%) off for Si, Ge and their compounds, and 44 (54%) too low for metals' oxides. It orders only 24 of 35 clear pairs of films rightly, and wrongly makes nitride faster than silica in dilute HF, and Ge slower than Si in H₂O₂.", "A metal starts with at most four neighbours here, fewer than it has in many solids, and so may react far more easily than its film. Its levels include its uptake of water, which is taken to be fast, so they aren't like for like with a nonmetal's. It can take up only the case's own few waters, which it shares with any second metal, so it may still have too few.", {"for": ["OH⁻", "H₃O⁺ (hydrolysis)"], "about": "Water's own path also runs in such a bath, so a barrier above water's doesn't mean that this etchant slows the step."}, {"for": ["HF with H₃O⁺", "HCl"], "about": "The etchant's parts start together, and the cost of bringing them together from a dilute bath is left out."}], "members": [{"member": "water", "ωB97M-V": -38.2, "PBE0-D3(BJ)": -28.7, "r²SCAN-D4": -54.2, "LC-ωPBE-D3(BJ)": -32.9, "ωB97M-V in C-PCM": -40.3}, {"member": "OH⁻", "ωB97M-V": -93.9, "PBE0-D3(BJ)": -73.0, "r²SCAN-D4": -106.3, "LC-ωPBE-D3(BJ)": -81.5, "ωB97M-V in C-PCM": -109.5}, {"member": "H₃O⁺ (hydrolysis)", "ωB97M-V": -43.0, "PBE0-D3(BJ)": -34.6, "r²SCAN-D4": -56.4, "LC-ωPBE-D3(BJ)": -37.6, "ωB97M-V in C-PCM": -46.1}, {"member": "HF", "ωB97M-V": -63.8, "PBE0-D3(BJ)": -46.4, "r²SCAN-D4": -78.6, "LC-ωPBE-D3(BJ)": -57.3, "ωB97M-V in C-PCM": -70.9}, {"member": "F⁻", "ωB97M-V": -60.5, "PBE0-D3(BJ)": -42.7, "r²SCAN-D4": -77.4, "LC-ωPBE-D3(BJ)": -48.6, "ωB97M-V in C-PCM": -81.7}, {"member": "HF₂⁻", "ωB97M-V": -77.2, "PBE0-D3(BJ)": -58.6, "r²SCAN-D4": -96.1, "LC-ωPBE-D3(BJ)": -63.8, "ωB97M-V in C-PCM": -96.2}, {"member": "HF with H₃O⁺", "ωB97M-V": -87.3, "PBE0-D3(BJ)": -67.6, "r²SCAN-D4": -98.0, "LC-ωPBE-D3(BJ)": -78.0, "ωB97M-V in C-PCM": -96.1}, {"member": "H₃PO₄", "ωB97M-V": -58.3, "PBE0-D3(BJ)": -52.1, "r²SCAN-D4": -73.9, "LC-ωPBE-D3(BJ)": -57.3, "ωB97M-V in C-PCM": -62.1}, {"member": "HCl", "ωB97M-V": -79.4, "PBE0-D3(BJ)": -67.3, "r²SCAN-D4": -85.6, "LC-ωPBE-D3(BJ)": -72.7, "ωB97M-V in C-PCM": -87.4}, {"member": "H₂O₂, keeping its O–O bond", "ωB97M-V": -34.8, "PBE0-D3(BJ)": -22.6, "r²SCAN-D4": -60.2, "LC-ωPBE-D3(BJ)": -27.2, "ωB97M-V in C-PCM": -39.3}], "agreement": {"margin": 4.0, "all methods": {"on_each_member's_sign": {"agree": 10, "disagree": 0}, "on_each_pair's_order": {"agree": 35, "disagree": 5, "too_close_to_tell": 5}}, "PBE0-D3(BJ) against ωB97M-V": {"on_each_member's_sign": {"agree": 10, "disagree": 0}, "on_each_pair's_order": {"agree": 39, "disagree": 1, "too_close_to_tell": 5}, "mean_difference": 14.3, "mean_absolute_difference_as_percent_of_the_mean_size": 22.4, "mean_absolute_difference_in_changes_between_members_as_percent_of_their_mean_size": 25.0}, "r²SCAN-D4 against ωB97M-V": {"on_each_member's_sign": {"agree": 10, "disagree": 0}, "on_each_pair's_order": {"agree": 38, "disagree": 0, "too_close_to_tell": 7}, "mean_difference": -15.0, "mean_absolute_difference_as_percent_of_the_mean_size": 23.6, "mean_absolute_difference_in_changes_between_members_as_percent_of_their_mean_size": 23.4}, "LC-ωPBE-D3(BJ) against ωB97M-V": {"on_each_member's_sign": {"agree": 10, "disagree": 0}, "on_each_pair's_order": {"agree": 39, "disagree": 0, "too_close_to_tell": 6}, "mean_difference": 7.95, "mean_absolute_difference_as_percent_of_the_mean_size": 12.5, "mean_absolute_difference_in_changes_between_members_as_percent_of_their_mean_size": 18.2}, "ωB97M-V in C-PCM against ωB97M-V": {"on_each_member's_sign": {"agree": 10, "disagree": 0}, "on_each_pair's_order": {"agree": 40, "disagree": 0, "too_close_to_tell": 5}, "mean_difference": -9.32, "mean_absolute_difference_as_percent_of_the_mean_size": 14.6, "mean_absolute_difference_in_changes_between_members_as_percent_of_their_mean_size": 31.9}}}, {"quantity": "the free energy of the whole reaction with the neutral reagent, between separate molecules with no explicit water at 25 °C, in kJ/mol", "methods_and_checks": ["Each cluster is a free molecule, whose name gives the bond that breaks after a dash, or as atoms 1 and 2 of its SMILES, and one step's rate isn't a film's etch rate. The functionals' values are def2-TZVPD single points by PySCF 2.15.1, in SMD water unless another continuum is named, on B3LYP-D4's structures, which a learned potential proposed, and with B3LYP-D4's vibrations. Any CCSD(T) is Psi4 1.11's DLPNO, with MP2's correction to the basis limit and ωB97M-V's solvation. The separate reactants are the cluster alone, and the etchant with its waters, each at 1 mol/L but for water, which is pure.", "Against eight measured equilibria, ωB97M-V's net reactions are 28 kJ/mol (109%) too favourable for the four in which HF replaces a borate's OH, and 6 (47%) off on average for the rest.", {"for": ["HF"], "about": "Against the NBS tables (Wagman et al., J. Phys. Chem. Ref. Data 11, Suppl. 2, 1982), ωB97M-V in SMD hydrates a lone HF 14 kJ/mol (43%) too weakly, and a water 4 kJ/mol (16%) too strongly, which by itself makes the side with HF too high."}], "members": [{"member": "water", "ωB97M-V": -19.1, "PBE0-D3(BJ)": -17.5, "r²SCAN-D4": -23.2, "LC-ωPBE-D3(BJ)": -15.5, "CCSD(T)": -15.2, "ωB97M-V in C-PCM": -18.8}, {"member": "HF", "ωB97M-V": -43.2, "PBE0-D3(BJ)": -40.6, "r²SCAN-D4": -49.4, "LC-ωPBE-D3(BJ)": -41.1, "CCSD(T)": -36.0, "ωB97M-V in C-PCM": -39.3}, {"member": "H₃PO₄", "ωB97M-V": -22.6, "PBE0-D3(BJ)": -23.1, "r²SCAN-D4": -26.6, "LC-ωPBE-D3(BJ)": -21.5, "CCSD(T)": -19.3, "ωB97M-V in C-PCM": -17.2}, {"member": "HCl", "ωB97M-V": -72.8, "PBE0-D3(BJ)": -76.2, "r²SCAN-D4": -77.9, "LC-ωPBE-D3(BJ)": -67.2, "CCSD(T)": -67.9, "ωB97M-V in C-PCM": -68.9}, {"member": "H₂O₂, keeping its O–O bond", "ωB97M-V": 1.9, "PBE0-D3(BJ)": 2.9, "r²SCAN-D4": -7.1, "LC-ωPBE-D3(BJ)": 7.2, "CCSD(T)": 5.2, "ωB97M-V in C-PCM": 1.8}], "agreement": {"margin": 4.0, "all methods": {"on_each_member's_sign": {"agree": 4, "disagree": 1}, "on_each_pair's_order": {"agree": 9, "disagree": 0, "too_close_to_tell": 1}}, "PBE0-D3(BJ) against ωB97M-V": {"on_each_member's_sign": {"agree": 4, "disagree": 0, "too_close_to_tell": 1}, "on_each_pair's_order": {"agree": 9, "disagree": 0, "too_close_to_tell": 1}, "mean_difference": 0.26, "mean_absolute_difference_as_percent_of_the_mean_size": 5.7, "mean_absolute_difference_in_changes_between_members_as_percent_of_their_mean_size": 8.1}, "r²SCAN-D4 against ωB97M-V": {"on_each_member's_sign": {"agree": 4, "disagree": 0, "too_close_to_tell": 1}, "on_each_pair's_order": {"agree": 9, "disagree": 0, "too_close_to_tell": 1}, "mean_difference": -5.68, "mean_absolute_difference_as_percent_of_the_mean_size": 17.8, "mean_absolute_difference_in_changes_between_members_as_percent_of_their_mean_size": 7.0}, "LC-ωPBE-D3(BJ) against ωB97M-V": {"on_each_member's_sign": {"agree": 4, "disagree": 0, "too_close_to_tell": 1}, "on_each_pair's_order": {"agree": 9, "disagree": 0, "too_close_to_tell": 1}, "mean_difference": 3.54, "mean_absolute_difference_as_percent_of_the_mean_size": 11.1, "mean_absolute_difference_in_changes_between_members_as_percent_of_their_mean_size": 7.0}, "CCSD(T) against ωB97M-V": {"on_each_member's_sign": {"agree": 4, "disagree": 0, "too_close_to_tell": 1}, "on_each_pair's_order": {"agree": 9, "disagree": 0, "too_close_to_tell": 1}, "mean_difference": 4.52, "mean_absolute_difference_as_percent_of_the_mean_size": 14.2, "mean_absolute_difference_in_changes_between_members_as_percent_of_their_mean_size": 5.4}, "ωB97M-V in C-PCM against ωB97M-V": {"on_each_member's_sign": {"agree": 4, "disagree": 0, "too_close_to_tell": 1}, "on_each_pair's_order": {"agree": 9, "disagree": 0, "too_close_to_tell": 1}, "mean_difference": 2.68, "mean_absolute_difference_as_percent_of_the_mean_size": 8.5, "mean_absolute_difference_in_changes_between_members_as_percent_of_their_mean_size": 8.4}}}]}